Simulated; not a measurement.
{"formula": "CoMnTe", "space_group": "F-43m", "property": "Bader charges", "method": {"name": "r²SCAN, with Bader's analysis of the density", "program": "our DFT code", "known_error": "In our tests on over 100 crystals, our DFT code's and VASP's mean charges of an element differed by 0.01 e in the median, and by about 0.3 e at most, in perchlorates, where our DFT code's match a calculation with all the electrons."}, "notes": ["A Bader charge is not an oxidation state: in a salt it's usually smaller, and in an alloy it also counts how the atoms share the space.", "Our own script averages the atoms' charges, and gives any maximum of the density on a bond between two like atoms of a non-metal or metalloid to those atoms.", "Electrons between the atoms, as in an electride, count as an atom's unless the density has a maximum there.", "The values leave out spin–orbit coupling.", "The remaining notes are on the crystal's structure and ground state.", "r²SCAN can give a metal moments that are too large, or that the real one lacks, and can choose the wrong order.", "r²SCAN's large moments on Mn made several metals' volumes over 5% too large in our tests.", "r²SCAN puts the magnetic metals Cr, Fe and Co too low in energy beside many of their compounds, so this crystal's energy above the hull may be too high."], "values": {"mean_charges_e": {"Co": -0.39, "Mn": 0.76, "Te": -0.37}, "mean_basin_volumes_Å3": {"Co": 13.2, "Mn": 12.3, "Te": 24.4}}, "structure": {"cell": {"a": 5.845}, "sites": [["Co", "4a", 0, 0, 0], ["Mn", "4c", 0.25, 0.25, 0.25], ["Te", "4d", 0.75, 0.75, 0.75]], "relaxed_in": "r²SCAN", "starting_structure": "a calculated one from the Materials Project"}, "ground_state": {"method": "r²SCAN", "program": "our DFT code", "energy_above_hull_meV_per_atom": 257, "magnetic_order": "ferromagnetic"}, "run_times": {"this_property": ["Our DFT code, r²SCAN single point with Bader charges (3 atoms, 16×16×16 k-mesh, spin-polarised): 51 s on 4 vCPUs (AMD EPYC)."]}}